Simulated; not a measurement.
{"formula": "C3H5N5O3Zn", "space_group": "Cc", "property": "effective masses", "method": {"name": "r²SCAN+rVV10 without spin–orbit coupling or phonons, as the bare bands' conductivity masses, averaged over each edge's carriers at 300 K", "program": "The DFT code and BoltzTraP2 26.3.1", "known_error": "We have no test on bands as narrow as its holes', whose masses depend strongly on the functional, and whose real carriers often hop as small polarons, while in our tests the electrons' masses of 12 semiconductors were 8% off HSE06's."}, "notes": ["A carrier's mass is the harmonic mean over directions.", "The distance to the next band is the least at one k-point, among the states within 0.1 eV of the edge.", "A density-of-states mass gives the effective density of states at 300 K, and can lie under the conductivity mass where a band isn't parabolic.", "Coordinates of k are in the reciprocal axes of the conventional cell.", "The remaining notes are on the crystal's structure and ground state.", "The gap in r²SCAN+rVV10 is typically 20 to 30% too narrow, by our tests."], "caution": "Some of these results are doubtful; see the notes after them.", "values": {"electron_mass_mₑ": 2.6, "electron_masses_by_direction_mₑ": {"along b": 2.2, "at 7° from [10−1]": 2.3, "at 5° from [101]": 3.6}, "electron_density_of_states_mass_mₑ": 2.3, "effective_density_of_conduction_states_at_300_K_per_cm3": 8.8e+19, "conduction_bottom_at": "zone-boundary point k = (0, 1, 0)", "distance_to_the_next_conduction_band_eV": 0.06, "hole_mass_mₑ": 11, "hole_masses_by_direction_mₑ": {"along b": 7.6, "along a": 9.6, "normal to the ab plane": 28}, "hole_density_of_states_mass_mₑ": 20, "effective_density_of_valence_states_at_300_K_per_cm3": 2.2e+21, "valence_top_at": "zone-boundary point k = (1, 0, −0.5)", "distance_to_the_next_valence_band_eV": 0.0}, "structure": {"cell": {"a": 9.452, "b": 9.374, "c": 7.844, "beta": 113.2}, "sites": [["Zn", "4a", 0.0001, 0.0876, -0.0004], ["C", "4a", 0.0308, 0.3573, 0.8279], ["C", "4a", 0.2758, 0.2197, 0.2597], ["C", "4a", 0.3125, 0.0143, 0.6742], ["O", "4a", 0.1713, 0.3396, 0.89], ["O", "4a", 0.1874, 0.3143, 0.2716], ["O", "4a", 0.2642, 0.1327, 0.6071], ["N", "4a", 0.2169, 0.0934, 0.175], ["N", "4a", 0.3651, 0.4183, 0.6506], ["N", "4a", 0.4309, 0.2451, 0.3338], ["N", "4a", 0.4461, 0.4035, 0.8494], ["N", "4a", 0.4678, 0.0137, 0.2503], ["H", "4a", 0.0417, 0.4348, 0.2476], ["H", "4a", 0.0444, 0.1535, 0.3749], ["H", "4a", 0.2961, 0.3303, 0.6046], ["H", "4a", 0.2962, 0.4936, 0.125], ["H", "4a", 0.3753, 0.347, 0.8951]], "relaxed_in": "r²SCAN+rVV10", "starting_structure": "a measured one from the Crystallography Open Database"}, "ground_state": {"method": "r²SCAN+rVV10", "program": "dft", "energy_above_hull_meV_per_atom": 60, "magnetic_order": "none"}, "notes_on_the_results": {"notes": ["Two bands meet at the valence top.", "HSE06 puts the valence top at Γ, so the holes' masses may differ from these."]}, "run_times": {"this_property": ["r²SCAN+rVV10 single point with band energies, 6 runs (34 atoms, 36 k-points): from 8 s (bands at 1 k-point) to 60 s (bands at 320 k-points) on 16 vCPUs (AMD EPYC), summing to 3.4 min.", "BoltzTraP2, band interpolation and Boltzmann transport (34 atoms, 9 bands, 412 irreducible k-points): 6 s on 4 vCPUs (Intel Xeon).", "Together these used 55 vCPU-minutes."]}}